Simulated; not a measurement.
{"formula": "Ba2Ag6ZnGa", "space_group": "R-3m", "property": "plasma frequency and Fermi velocity", "method": {"name": "r²SCAN", "program": "The DFT code and BoltzTraP2 26.3.1", "known_error": "In our tests on 28 metals, its plasma frequencies missed the measured ones by 13% in the median and were mostly too high, most of all in the magnets Fe and FeSn, at 1.7 and 2.6 times the measured."}, "notes": ["BoltzTraP2 interpolated the bands from 1652 irreducible k-points. The sums over the Fermi surface are at 300 K, without spin–orbit coupling. The plasma frequency is Drude's, unscreened. All electrons are taken to have one mean free path λ, which isn't calculated. Correlations that make electrons heavier are left out."], "structure": {"cell": {"a": 6.947, "c": 17.837}, "sites": [["Ba", "6c", 0, 0, 0.2875], ["Ag", "18h", 0.1357, 0.8643, 0.1146], ["Zn", "3a", 0, 0, 0], ["Ga", "3b", 0, 0, 0.5]], "relaxed_in": "r²SCAN", "starting_structure": "a calculated one from the Alexandria database"}, "values": {"plasma_frequency_eV": 3.44, "rms_fermi_velocity_1e5_m_per_s": 4.93, "resistivity_times_mean_free_path_1e-16_ohm_m2": 21.8, "lowest_plasma_frequency_eV": 3.27, "highest_plasma_frequency_eV": 3.52, "resistivity_times_mean_free_path_along_best_axis_1e-16_ohm_m2": 21.0, "resistivity_times_mean_free_path_along_worst_axis_1e-16_ohm_m2": 23.6}, "ground_state": {"method": "r²SCAN", "program": "dft", "energy_above_hull_meV_per_atom": 62, "magnetic_order": "none"}, "notes_on_the_results": {"notes": ["The plasma frequency is 3.52 eV in the ab plane and 3.27 along c, with a root mean square of 3.44. On their own k-mesh, these sums have 0.46 states per eV and atom at the Fermi level.", "The resistivity times λ is 21.0 × 10⁻¹⁶ Ω m² in the ab plane and 23.6 along c, with a harmonic mean of 21.8."]}, "run_times": {"this_property": ["r²SCAN single point with band energies (10 atoms, 6×6×6 k-mesh, bands at 44 k-points): 35 s on 4 vCPUs (Intel Xeon).", "r²SCAN single point with band energies, 9 runs (10 atoms, 6×6×6 k-mesh): from 19 s (bands at 111 k-points) to 61 s (bands at 320 k-points) on 16 vCPUs (Intel Xeon), summing to 5.2 min.", "BoltzTraP2, band interpolation and Boltzmann transport, 5 runs (10 atoms, 5 bands): from 3 s (111 irreducible k-points) to 23 s (1,652 irreducible k-points) on 4 vCPUs (AMD EPYC), summing to 42 s.", "Together these used 88 vCPU-minutes."]}}